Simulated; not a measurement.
{"formula": "WPd6Ga", "space_group": "P4/mmm", "property": "magnetic ground state among collinear orders", "method": {"name": "r²SCAN", "program": "dft", "known_error": "On metals with no moment on V to Ni or in an f shell in our tests, it told rightly whether a magnet has a net moment or is an antiferromagnet in 4 of 7, gave moments to 7 of 18 that have no magnetic order, and made weak magnets' moments several times too large. Its competing phases and elements may have used any of our builds. Put on one zero, their energies agreed within 0.13 meV per atom in nine of ten, but about one magnetic run in fifty ended in another state."}, "notes": ["The moments are spins alone, and a site's is that within a sphere whose radius is about 0.4 of its atom's shortest bond.", "The values with spin–orbit coupling rest on a further run, with no atom moved and the spins started along c. All the others leave it out.", "The polarisation is averaged over about 0.1 eV."], "caution": "Some of these results are doubtful; see the notes after them.", "values": {"magnetic_order": "ferromagnetic", "kind_of_order_is_decided_in_this_method": false, "net_moment_μB_per_formula_unit": 0.68, "magnetisation_T": 0.067, "site_moments_μB": {"W": 0.45}, "spin_polarisation_at_fermi_level_percent": 36, "with_spin_orbit": {"sizes_of_spin_moments_μB": {"W": 0.0}, "net_spin_moment_μB_per_formula_unit": 0.0}, "without_it_on_the_same_k_points": {"sizes_of_spin_moments_μB": {"W": 0.45}, "net_spin_moment_μB_per_formula_unit": 0.67}, "list_of_orders": [{"order": "parallel spins", "energy_meV_per_magnetic_atom": 0}, {"order": "spins opposed in none of the W–W pairs at 3.89 Å and all at 7.82 Å", "energy_meV_per_magnetic_atom": 2.1}, {"order": "spins opposed in all of the W–W pairs at 3.89 Å and none at 7.82 Å (0.3 μB on W)", "energy_meV_per_magnetic_atom": 11.5}, {"order": "no moments", "energy_meV_per_magnetic_atom": 13.0}]}, "structure": {"cell": {"a": 3.886, "c": 7.825}, "sites": [["W", "1a", 0, 0, 0], ["Pd", "1c", 0.5, 0.5, 0], ["Pd", "1d", 0.5, 0.5, 0.5], ["Pd", "4i", 0, 0.5, 0.2444], ["Ga", "1b", 0, 0, 0.5]], "relaxed_in": "r²SCAN", "starting_structure": "a calculated one from the Alexandria database"}, "ground_state": {"method": "r²SCAN", "program": "dft", "energy_above_hull_meV_per_atom": 69}, "notes_on_the_results": {"notes": ["By their coarse meshes of k-points, the list's energies can be several meV off.", "The magnetic order is undecided, since the lowest states are too close to rank with confidence. One of them has opposed spins and no net moment, and the values are for another. DFT often gives a metal weak moments that the real one lacks, so this one's may not be real.", "This is the lowest state found from eight collinear starts. The list's distances and energies, per W, are from rougher runs with fewer k-points, on the structure relaxed from parallel spins. With the full k-points, and relaxed only where that promised a gain, the best other state lies 2.0 meV per W higher.", "Its states at the Fermi level have no value with spin–orbit coupling, since the ground state and the further runs with it and without it don't all have the same net moment, which may or may not be the coupling's doing.", "The moments vanish in a run with spin–orbit coupling, so the magnetic order that is given may exist only without it."]}}